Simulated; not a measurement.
{"material": "amorphous Sb₂₂Ge₂₀Se₅₈", "nominal_atomic_percent": {"Ge": 20.0, "Sb": 22.0, "Se": 58.0}, "how_its_cells_were_made": "A learned potential (a NEP) cooled 6 melts of about 100 atoms (starting temperature 1200 K) at 0.7 K/ps, under 0.3 GPa, and another, PET-MAD, annealed them. VASP, in r²SCAN+rVV10 without spin, then relaxed each glass's atoms and volume at 0 K. The melts were cooled under a load, which was chosen to bring six trial glasses near their measured densities. So fast a quench leaves more disorder than a real glass has, and the composition may really crystallise or unmix.", "cell": "Number 2 of 6. One cell's values scatter about the glass's.", "atoms_in_the_cell": {"Ge": 20, "Sb": 22, "Se": 58}, "structure": {"method": "A learned potential's quench, last relaxed in r²SCAN+rVV10 by our DFT code.", "cubic_cell_side_angstrom": 14.421, "positions_angstrom": {"Ge": [[7.73, 8.56, 2.47], [10.13, 3.66, 0.81], [5.15, 7.29, 5.37], [11.93, 13.76, 13.82], [12.62, 13.26, 11.49], [9.69, 2.13, 13.2], [3.26, 2.36, 1.74], [3.29, 0.63, 7.39], [3.96, 9.17, 2.9], [9.48, 8.28, 5.37], [0.63, 9.03, 2.14], [9.72, 2.32, 4.67], [11.51, 9.52, 11.54], [5.65, 11.0, 1.97], [2.01, 11.59, 0.84], [8.02, 4.59, 11.03], [9.17, 14.14, 2.52], [13.74, 6.11, 7.44], [1.62, 7.22, 5.0], [0.65, 5.09, 10.61]], "Sb": [[8.34, 4.94, 2.31], [6.71, 4.43, 7.73], [11.84, 9.76, 4.86], [11.52, 12.36, 6.38], [10.64, 0.16, 10.18], [0.04, 9.82, 6.23], [2.71, 11.82, 11.34], [11.01, 12.03, 2.89], [3.9, 4.11, 11.42], [5.6, 0.06, 0.81], [11.52, 6.04, 12.46], [1.23, 5.31, 13.93], [0.18, 1.22, 8.87], [6.31, 1.05, 5.64], [4.88, 13.8, 11.17], [3.89, 8.97, 9.21], [6.11, 4.07, 0.53], [12.05, 5.14, 4.61], [0.13, 0.34, 1.93], [6.49, 13.27, 8.81], [9.17, 8.4, 9.34], [6.62, 9.82, 11.71]], "Se": [[0.93, 9.68, 14.3], [9.55, 14.19, 13.65], [4.72, 13.16, 6.9], [2.02, 7.12, 2.48], [6.25, 10.12, 9.1], [9.21, 0.04, 5.07], [0.37, 14.09, 10.97], [12.74, 13.4, 4.28], [13.34, 10.99, 11.41], [12.91, 1.35, 0.19], [11.6, 6.7, 6.65], [1.19, 13.58, 14.29], [12.09, 4.99, 0.44], [5.95, 5.61, 10.41], [11.42, 2.29, 11.5], [4.06, 2.41, 6.07], [6.75, 12.25, 12.42], [0.13, 6.9, 12.06], [3.19, 1.2, 9.66], [2.66, 5.32, 9.42], [9.55, 7.21, 1.87], [11.71, 7.86, 9.87], [4.44, 4.24, 2.54], [1.1, 14.38, 6.79], [6.86, 12.99, 2.77], [12.9, 8.39, 2.76], [8.02, 9.97, 4.31], [3.65, 5.96, 13.25], [0.6, 7.96, 8.1], [9.48, 10.58, 10.82], [7.32, 1.97, 1.54], [12.27, 11.79, 0.66], [7.6, 2.42, 11.98], [3.88, 9.44, 11.84], [3.88, 0.32, 2.77], [11.48, 8.39, 13.6], [0.16, 4.94, 5.47], [7.25, 1.3, 8.09], [2.38, 11.03, 8.86], [10.99, 2.2, 2.57], [9.57, 9.86, 7.28], [6.95, 6.97, 6.83], [9.08, 4.6, 8.89], [4.05, 9.38, 5.4], [3.46, 5.71, 5.7], [3.89, 1.99, 13.93], [0.98, 3.33, 12.18], [11.38, 3.15, 6.12], [12.09, 0.58, 8.12], [13.25, 4.59, 9.2], [7.21, 9.8, 0.55], [13.45, 11.54, 7.85], [8.83, 6.07, 12.66], [1.62, 11.04, 3.16], [4.24, 11.71, 0.06], [0.98, 2.85, 2.06], [7.57, 3.46, 5.19], [5.79, 7.16, 2.98]]}}, "density": {"method": "The volume that VASP's r²SCAN+rVV10 gave after the learned potential's quench.", "known_error": "It was about 4% under the measured density in 32 chalcogenide glasses and films.", "g_per_cm3": 4.82}, "thermal_conductivity": {"method": "Calculated by the harmonic theory of Allen and Feldman, in r²SCAN+rVV10 without spin, by our plane-wave PAW DFT code. That relaxed the cell's atoms again at its volume, to 0.003 eV/Å, and found its force constants by perturbation theory, at 300 eV and Γ. They were interpolated to 4×4×4 wavevectors, with the long-ranged forces of the Born charges. A mode's diffusivity sums its couplings to the others by the heat flux, and we gave that sum's delta function a Gaussian's standard deviation of 0.37 meV, which is four spacings of the lower half of the modes. The modes have Bose–Einstein statistics, and the structure is frozen at every temperature. Anharmonicity, the long free paths of sound waves, any electrons' heat and a film's interfaces are left out.", "known_error": "It usually reads low, and it failed its check on changes. For about 35 chalcogenide glasses and films at room temperature, it gave a median of about 0.75 of the measured value, and 0.6 to 1.15 for eight in ten. Most bulk selenides read about 0.7, as did Ge₂Sb₂Te₅, the best-measured film, while one laboratory's films and two Te-rich glasses mostly read high. It followed the changes among bulk Ge–Ga–Se glasses, but among like tellurides it did worse than assuming none. Other temperatures are unchecked, and many such glasses soften or crystallise below 600 K.", "at_300_k_w_per_m_k": 0.154, "along_x_y_and_z_at_300_k_w_per_m_k": [0.172, 0.146, 0.144], "by_temperature_w_per_m_k": {"100 K": 0.139, "150 K": 0.148, "200 K": 0.151, "250 K": 0.153, "300 K": 0.154, "400 K": 0.155, "500 K": 0.156, "600 K": 0.156}}, "dielectric_response": {"method": "Perturbation theory in r²SCAN+rVV10 by our DFT code, on one shifted k-point, with the ions' part from the harmonic modes at Γ. One soft mode can dominate that part in a cell.", "known_error": "These weren't checked against measurements, and defect levels in a quenched cell's gap can inflate them. In 99 chalcogenide cells the electronic constant was a median 6% above that of a method in VASP, and the static one 9%. In this cell, the program warned that the k-points may be too few for this response.", "electronic_dielectric_constant": 10.2, "static_dielectric_constant": 21.4, "mean_born_charges_e": {"Ge": 2.42, "Sb": 2.56, "Se": -1.8}}, "run_times": ["r²SCAN+rVV10 relaxation, perturbation theory with a field and Allen–Feldman sums in our DFT code (100 atoms): 1,191 s on 16 vCPUs (AMD EPYC)."]}